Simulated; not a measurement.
{"formula": "C15H10CdO6", "space_group": "P2/c", "property": "point defect", "of": {"defect": "S on O's site", "site": ["O", "4g", 0.147, 0.1349, 0.435]}, "method": {"name": "r²SCAN+rVV10 supercell at one k-point, searched from several starting structures in PBEsol, relaxed in VASP, given its energies by single points in our DFT code, corrected for its size, and set against HSE06's band edges", "program": "VASP 6.6.1 for the supercells' structures, with our DFT code for their energies, our DFT code for the band edges and the permittivity, and pydefect 0.10.1 for the correction", "known_error": "This sort of defect wasn't checked systematically, but donors' levels deeper than 0.1 eV were 0.4 eV from measured ones on average, and anion vacancies' 0.6 eV, and localised holes were up to 0.8 eV too deep; formation energies were 0.5 eV off for Schottky and Frenkel pairs, nearly all in halides, and a like calculation of neutral oxygen vacancies was 0.8 eV off. All those tests but the oxygen vacancies' had VASP's energies for the supercells, and not our DFT code's. The cells weren't relaxed again in our DFT code, which would usually change the energies only slightly. A capture's relaxation and emission peak are more sensitive to that."}, "notes": ["Charges from +2 to −2 were calculated, in a supercell of 128 atoms whose images lie 9.2 Å apart. There, at one mean-value k-point, away from Γ, VASP relaxed 16 defect structures with PBEsol, and then, with r²SCAN+rVV10, the best at each charge that the defect held. A relaxation stops, often at its first step in the second functional, once it is predicted to gain under 4 meV more in the first or 8 meV in the second, and that gain is counted. One that runs out of steps may have up to 50 meV left. The size correction (after Kumagai and Oba) uses a static permittivity of 4.4 to 6.8 by axis. Of three sites it is on the one that is lowest at a charge of 0, by 0.24 and 0.68 eV in PBEsol. Its other charges were started only there, and on another site its levels may differ. Of the four sites that O has, only three were calculated.", "An electron that might trap itself beside it wasn't sought. Only the nearest neighbours are listed, so longer bonds may be left out. HSE06 often makes so wide a gap too narrow, by a few tenths of an eV or, in the widest, by over 2 eV, so levels may lie further from one edge or both than is given, and one just inside the true gap may be missed. The edges' error also passes into the formation energies of charged states, and of those with a shallow or localised carrier.", "The remaining notes are on the crystal's structure and ground state.", "The gap in r²SCAN+rVV10 is typically 20 to 30% too narrow, by our tests."], "caution": "Some of these results are doubtful; see the notes after them.", "structure": {"cell": {"a": 14.846, "b": 6.316, "c": 6.712, "beta": 102.76}, "sites": [["Cd", "2e", 0, 0.1551, 0.25], ["H", "4g", 0.0382, 0.3981, 0.8491], ["H", "4g", 0.1816, 0.4571, 0.1354], ["H", "4g", 0.3149, 0.1041, 0.4844], ["H", "4g", 0.3344, 0.3708, 0.7495], ["H", "4g", 0.4662, 0.0673, 0.0954], ["C", "2f", 0.5, 0.475, 0.25], ["C", "4g", 0.1487, 0.0574, 0.9842], ["C", "4g", 0.239, 0.1649, 0.0539], ["C", "4g", 0.2442, 0.3725, 0.1276], ["C", "4g", 0.3196, 0.0559, 0.0435], ["C", "4g", 0.3294, 0.4683, 0.1925], ["C", "4g", 0.4047, 0.1526, 0.1081], ["C", "4g", 0.4108, 0.3589, 0.1856], ["O", "2e", 0, 0.5066, 0.25], ["O", "2f", 0.5, 0.6692, 0.25], ["O", "4g", 0.0735, 0.1624, 0.9694], ["O", "4g", 0.147, 0.1349, 0.435]], "relaxed_in": "r²SCAN+rVV10", "starting_structure": "a measured one from the Crystallography Open Database"}, "values": {"host_band_gap_eV": 3.31, "stable_charges": [1, 0], "transition_levels": [{"charges": "+1/0", "above_valence_band_eV": 0.64, "below_conduction_band_eV": 2.67, "kind": "hole localised at the defect"}], "formation_energy_with_fermi_level_at_valence_band_top_eV": {"+1": 0.77, "0": 1.41}, "formation_energy_with_fermi_level_in_mid_gap_eV": 1.41, "growth_for_these_energies": {"chemical_potentials_from_elements_at_0_K_eV": {"S": -1.32, "O": -2.49}, "in_equilibrium_with": ["the phases into which the crystal would decompose, in its place", "elemental C", "solid H₂O from the Materials Project", "solid Cd(OH)₂ from the Materials Project", "solid CdS from the Materials Project", "solid CdCO₃ from the Materials Project"]}, "unpaired_electrons": {"+1": 1, "0": 0}, "capture_of_a_carrier": {"charge_before": 1, "captures": "electron", "zero_phonon_line_eV": 2.67, "relaxation_energy_eV": 0.82, "mean_phonon_energy_meV": 84, "huang_rhys_factor": null, "classical_barrier_to_nonradiative_capture_eV": 1.06, "emission_peak_if_radiative_eV": 1.86, "emission_width_at_300_K_eV": 0.64}}, "ground_state": {"method": "r²SCAN+rVV10", "program": "our DFT code", "energy_above_hull_meV_per_atom": 177, "magnetic_order": "none"}, "notes_on_the_results": {"notes": ["Aligned by the mean electrostatic potential, HSE06's valence-band top lies 0.36 eV below r²SCAN+rVV10's, and its conduction-band bottom 0.39 eV above r²SCAN+rVV10's, whose gap is 2.56 eV with the supercell's settings. Unless it is said below, a deep level stays put while those edges move, so its depth changes by that edge's shift.", "The formation energies and levels are from single points in our DFT code with r²SCAN+rVV10, at the same k-point, on the structures that VASP relaxed: the perfect cell's and the defect's at a charge of 0, and also as the trapped hole distorts it. The elements' energies are our DFT code's too, as the chemical potentials are. The structures, the spins, the orbitals that decide which states count and the relaxation that follows a capture are VASP's. So are r²SCAN's own gap and band edges above.", "At the level (+1/0) the hole is localised on and around one S (one with 1 C and 1 Cd neighbours). Its energy is taken from the orbital that it empties, in the distorted cell with that orbital filled, since r²SCAN would spread it out, and moves with the valence-band top from r²SCAN to HSE06.", "At a charge of 0, it has 1 C at 1.70 Å, where O had 1 C at 1.26 Å, and lies 0.4 Å off the site. At a charge of +1 the defect has the localised hole. 59% of its orbital is on one S, with 25% on one O nearby. The S's bond to C, of 1.70 Å, lengthens by 0.02 Å, and its bond to Cd, of 2.53 Å, lengthens by 0.21 Å. The S moves 0.19 Å relative to those neighbours.", "By these energies the crystal can't form from H₂ and O₂ at 1000 K and 1 bar (−0.71 eV for H and −1.10 eV for O), so, of the growths that its competing phases allow, the one that needs the least of those gases is taken, whether or not it is the best. These energies put the crystal 177 meV per atom above its competing phases of other formulas, so it is taken as level with them, which narrows the chemical potentials' range or fixes them.", "At a charge of +1 the defect can capture an electron from the conduction-band bottom, which frees 2.67 eV. The atoms then move, by 4.1 amu^½ Å in mass-weighted distance, and give 0.82 eV to phonons, so the emission peaks at 1.86 eV. Of that relaxation, 0.22 eV is the correction for the cell's size, mostly for the ions' polarisation beyond it. The motion and its forces are only those within the cell. By the forces that set off that motion, the phonons' mean energy is 84 meV, and so the Huang–Rhys factor is 9.7. That makes the band 0.62 eV wide at half its height in the cold, and 0.64 eV at 300 K. The two states' parabolas cross 1.1 eV up, which is the classical barrier to capture without light. Any error in HSE06's gap passes into these energies. Stiff modes rule the phonons' mean energy, and far softer ones the atoms' motion, so that Huang–Rhys factor can't be trusted. In our tests in GaN, this method's emission peaks were 0.15 to 0.9 eV too low.", "No growth is in equilibrium with so unstable a crystal. Its own atoms' chemical potentials are on average 0.18 eV higher than those that are used, and one element's may be many times that, which would shift the formation energies, but not the levels. The supercell's shape and volume were held, and the strain around this S reaches its images, so the formation energies may be too high or too low.", "The remaining notes are on the crystal's structure and ground state.", "Its volume ends 7% smaller and its cell's c ends 6% shorter than in the measured structure from which it began. The calculation leaves out thermal and zero-point expansion."]}, "run_times": {"this_property": ["Our DFT code, r²SCAN single point, 2 runs (64 atoms): 11 s (18 k-points) and 22 s (72 k-points) on 16 vCPUs (AMD EPYC).", "Our DFT code, r²SCAN single point with band energies, 3 runs (64 atoms): from 14 s (18 k-points, bands at 22 k-points) to 28 s (18 k-points, bands at 56 k-points) on 16 vCPUs, summing to 63 s.", "Our DFT code, HSE06 single point with band energies (64 atoms, 18 k-points, bands at 2 k-points): 3.5 min on 32 vCPUs (Intel Xeon).", "Our DFT code, r²SCAN DFPT Γ-point phonons, permittivity and Born charges with their ground state (64 atoms, 32 k-points, further k-points of its own for the field's response): 5.3 min on 16 vCPUs (Intel Xeon).", "pydefect, finite-size charge corrections, 29 runs: 2 to 19 s each on 4 vCPUs, summing to 3.6 min.", "Our DFT code, r²SCAN+rVV10 single point, 3 runs (128 atoms, 1 k-point): 15 to 99 s each on 4 vCPUs (Intel Xeon), summing to 2.2 min.", "Our DFT code, r²SCAN+rVV10 single point with band energies, 2 runs (64 atoms, 36 k-points): 2.2 min (bands at 4 k-points) and 3.6 min (bands at 12 k-points) on 4 vCPUs (Intel Xeon).", "Its runs, timed or not, include those on the perfect crystal, and any on an element, but not those behind its hull of competing phases."]}}